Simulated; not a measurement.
{"formula": "K2CuCrS4", "space_group": "Fddd", "property": "band gap", "method": {"name": "HSE06, without phonons or spin–orbit coupling", "program": "dft", "known_error": "In our tests on 44 magnetic insulators of 3d metals, HSE06 missed the measured gap, mostly an edge of absorption, by 0.7 eV on average, and was usually too wide."}, "notes": ["The least direct gap is taken within one spin.", "HSE06's band edges were sought on its k-mesh, at points where the ground state's bands lie at or near their edges, and where its own levels pointed to a narrower gap. So a place that symmetry doesn't fix is usually taken from those bands, and is only rough.", "HSE06 can open a false gap in a magnetic chalcogenide, pnictide or intermetallic compound of V, Cr, Fe, Co or Ni that is really a metal, or make a real gap far too wide: in one of our tests three times the measured one.", "Coordinates of k are in the reciprocal axes of the conventional cell.", "The remaining notes are on the crystal's structure and ground state.", "Without a U, r²SCAN+rVV10 can turn an insulating sulfide or selenide with moments into a metal, as r²SCAN did GaV₄S₈ in our tests, though most such metals had no gap in HSE06 either.", "r²SCAN+rVV10 can give a metal moments that are too large, or that the real one lacks, and can choose the wrong order."], "caution": "The crystal's structure or ground state is in some doubt; see the notes after the results.", "structure": {"origin_choice": 2, "cell": {"a": 5.391, "b": 12.635, "c": 22.126}, "sites": [["K", "16g", 0.125, 0.125, 0.4452], ["Cu", "8a", 0.125, 0.125, 0.125], ["Cr", "8b", 0.125, 0.125, 0.625], ["S", "32h", 0.1057, 0.2762, 0.9302]], "relaxed_in": "r²SCAN+rVV10", "starting_structure": "a calculated one, made by putting other elements into a structure from the Materials Project or the Crystallography Open Database and relaxing it with the learned potential PET-OMat"}, "values": {"band_gap_eV": 0.98, "gap_type": "indirect", "valence_top_at": "zone-boundary point k = (0.5, 0.5, 0.5)", "conduction_bottom_at": "Γ", "least_direct_gap_eV": 1.51, "least_direct_gap_at": "near k = (0, 0.67, 0)"}, "ground_state": {"method": "r²SCAN+rVV10", "program": "dft", "energy_above_hull_meV_per_atom": 44, "band_gap_eV": 0.0, "magnetic_order": "ferromagnetic", "kind_of_order_is_decided_in_this_method": false}, "notes_on_the_results": {"notes": ["Both edges belong to the majority spin.", "The structure was relaxed as a metal's, since r²SCAN+rVV10 leaves it no gap.", "The remaining notes are on the crystal's structure and ground state.", "The magnetic order is undecided, since the lowest states are too close to rank with confidence."]}, "run_times": {"this_property": ["HSE06 single point with band energies, 2 runs (16 atoms, 75 k-points, bands at 7 k-points, spin-polarised): 2.2 to 2.7 min each on 32 vCPUs (Intel Xeon).", "PBEsol+U single point, 4 runs (16 atoms, 12 k-points, spin-polarised): 11 to 16 s each on 4 vCPUs (Intel Xeon), summing to 55 s.", "PBEsol+U search for the lowest filling of the orbitals (16 atoms, 12 k-points, spin-polarised, light settings): 1.8 min on 4 vCPUs (Intel Xeon).", "Together these used 2.8 vCPU-hours."]}}